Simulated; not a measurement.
{"formula": "Fe3GeC", "space_group": "Cmcm", "property": "band gap", "method": {"name": "HSE06, without phonons or spin–orbit coupling", "program": "dft", "known_error": "In our tests HSE06 closed several narrow gaps, of up to 0.3 eV, and an optical one of 0.75 eV. A zero can also be false where the real crystal has a lower symmetry."}, "notes": ["The remaining notes are on the crystal's structure and ground state.", "r²SCAN puts the magnetic metals Cr, Fe and Co too low in energy beside many of their compounds, so one that has been made can seem unstable, most of all where that element is among its competing phases.", "r²SCAN can give a metal moments that are too large, or that the real one lacks, and can choose the wrong order."], "values": {"band_gap_eV": 0.0}, "structure": {"cell": {"a": 2.867, "b": 10.073, "c": 7.495}, "sites": [["Fe", "4c", 0, 0.0298, 0.25], ["Fe", "8f", 0, 0.3737, 0.0414], ["Ge", "4c", 0, 0.7391, 0.25], ["C", "4a", 0, 0, 0]], "relaxed_in": "r²SCAN", "starting_structure": "a calculated one from the Alexandria database"}, "ground_state": {"method": "r²SCAN", "program": "dft", "energy_above_hull_meV_per_atom": 201, "band_gap_eV": 0.0, "magnetic_order": "antiferromagnetic"}, "run_times": {"this_property": ["HSE06 single point with band energies (20 atoms, 72 k-points, bands at 11 k-points, spin-polarised): 77 s on 16 vCPUs (Intel Xeon).", "HSE06 single point (20 atoms, 72 k-points, spin-polarised): 72 s on 16 vCPUs (Intel Xeon).", "Together these used 40 vCPU-minutes."]}}